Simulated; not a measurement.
{"formula": "CrCoSi", "space_group": "Pnma", "property": "band gap", "method": {"name": "HSE06, without phonons or spin–orbit coupling", "program": "dft", "known_error": "In our tests on 44 magnetic insulators of 3d metals, HSE06 missed the measured gap, mostly an edge of absorption, by 0.7 eV on average, and was usually too wide."}, "notes": ["HSE06's band edges were sought on its k-mesh, at points where the ground state's bands lie at or near their edges, and where its own levels pointed to a narrower gap. So a place that symmetry doesn't fix is usually taken from those bands, and is only rough.", "HSE06 can open a false gap in a magnetic chalcogenide, pnictide or intermetallic compound of V, Cr, Fe, Co or Ni that is really a metal, or make a real gap far too wide: in one of our tests three times the measured one.", "Coordinates of k are in the reciprocal axes of the conventional cell.", "The remaining notes are on the crystal's structure and ground state.", "r²SCAN can choose the wrong magnetic order, or give one to a crystal that really has none."], "structure": {"cell": {"a": 5.824, "b": 3.672, "c": 6.71}, "sites": [["Cr", "4c", 0.0205, 0.25, 0.1838], ["Co", "4c", 0.1485, 0.25, 0.5598], ["Si", "4c", 0.2715, 0.25, 0.877]], "relaxed_in": "r²SCAN", "starting_structure": "a calculated one from the Materials Project"}, "values": {"band_gap_eV": 0.56, "gap_type": "indirect", "valence_top_at": "Γ", "conduction_bottom_at": "near k = (0.17, 0.5, 0.33)", "least_direct_gap_eV": 0.9, "least_direct_gap_at": "Γ"}, "ground_state": {"method": "r²SCAN", "program": "dft", "energy_above_hull_meV_per_atom": 0, "band_gap_eV": 0.36, "magnetic_order": "antiferromagnetic"}, "run_times": {"this_property": ["HSE06 single point with band energies (12 atoms, 54 k-points, bands at 5 k-points, spin-polarised): 64 s on 16 vCPUs (AMD EPYC).", "HSE06 single point (12 atoms, 54 k-points, spin-polarised): 1.8 min on 16 vCPUs (AMD EPYC).", "Together these used 45 vCPU-minutes."]}}